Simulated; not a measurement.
{"formula": "ZrTiS4", "space_group": "C2/m", "property": "point defect", "of": {"defect": "Ti vacancy"}, "method": {"name": "r²SCAN+rVV10 supercell at one k-point, searched from several starting structures in PBEsol, corrected for its size, and set against HSE06's band edges", "program": "VASP 6.6.1, with our DFT code for the band edges and the permittivity, and pydefect 0.10.1 for the correction"}, "notes": ["Charges from +2 to −4 were calculated, in a supercell of 54 atoms whose images lie 10.6 Å apart. There, at one mean-value k-point, away from Γ, VASP relaxed 43 defect structures with PBEsol, and then, with r²SCAN+rVV10, the best at each charge that the defect held. A relaxation stops, often at its first step in the second functional, once it is predicted to gain under 4 meV more in the first or 8 meV in the second, and that gain is counted. One that runs out of steps may have up to 50 meV left. The size correction (after Kumagai and Oba) uses a static permittivity of 7 to over 200 by axis.", "At a charge of −2 or above, the vacancy's holes can bond the anions around it in many ways. So further starting structures brought those anions together, or moved one towards the empty site. The most promising new structures, if any, were also relaxed in r²SCAN+rVV10, and count where it finds them clearly lower. A still lower one isn't ruled out."], "caution": "Some of these results are doubtful; see the notes after them.", "values": {"host_band_gap_eV": 1.12, "stable_charges": [2, 0, -2, -4], "further_charges_may_be_stable": true, "transition_levels": [{"charges": "+2/0", "above_valence_band_eV": 0.41, "below_conduction_band_eV": 0.71}, {"charges": "0/-2", "above_valence_band_eV": 0.68, "below_conduction_band_eV": 0.44}, {"charges": "-2/-4", "above_valence_band_eV": 0.78, "below_conduction_band_eV": 0.34}], "formation_energy_with_fermi_level_at_valence_band_top_eV": {"+2": 1.93, "0": 2.74, "-1": 4.04, "-2": 4.1, "-4": 5.65}, "formation_energy_with_fermi_level_in_mid_gap_eV": 2.74, "growth_for_these_energies": {"favours_the_defect": "most", "chemical_potentials_from_elements_at_0_K_eV": {"Ti": -3.81}, "in_equilibrium_with": ["the phases into which the crystal would decompose, in its place", "solid TiS₂ from the Materials Project", "solid ZrS₂ from the Materials Project", "solid ZrS₃ from the Materials Project"]}, "opposite_growth": {"chemical_potentials_from_elements_at_0_K_eV": {"Ti": -3.1}, "in_equilibrium_with": ["the phases into which the crystal would decompose, in its place", "solid TiS₂ from the Materials Project", "solid Ti₁₃S₂₄ from the Materials Project"], "adds_to_formation_energy_eV": 0.7}}, "structure": {"cell": {"a": 13.111, "b": 3.549, "c": 6.15, "beta": 117.79}, "sites": [["Zr", "2a", 0, 0, 0], ["Ti", "2d", 0, 0.5, 0.5], ["S", "4i", 0.121, 0, 0.7741], ["S", "4i", 0.3758, 0, 0.6961]], "relaxed_in": "r²SCAN+rVV10", "starting_structure": "a calculated one from the Alexandria database"}, "ground_state": {"method": "r²SCAN+rVV10", "program": "our DFT code", "energy_above_hull_meV_per_atom": 24, "magnetic_order": "none"}, "notes_on_the_results": {"notes": ["Aligned by the mean electrostatic potential, HSE06's valence-band top lies 0.27 eV below r²SCAN+rVV10's, and its conduction-band bottom 0.28 eV above r²SCAN+rVV10's, whose gap is 0.57 eV with the supercell's settings. Unless it is said below, a deep level stays put while those edges move, so its depth changes by that edge's shift.", "The level (+2/0) is where those two charges cross, but the charge +1 may be stable between them, since its electron might trap itself in so polar a crystal, and no distortion that would trap it was calculated. The charge of 0 may not be stable at all, since the state at a charge of +1 may lie lower. The level (0/−2) takes more than one electron at once (negative U), and there the charge −1 lies 0.62 eV higher. The level (−2/−4) takes more than one electron at once (negative U), and there the charge −3 lies 0.62 eV higher with its hole self-trapped (and its self-interaction taken out).", "At a charge of −4, its 6 nearest S (at first 2.45 Å away) move about 0.15 Å outwards. At a charge of −2, its 6 nearest S (at first 2.45 Å away) move by up to 0.3 Å outwards and 0.5 Å inwards, and two S have formed a bond of 2.08 Å. At a charge of 0, one S atom nearby moves 2.0 Å, into the empty site, and then has 2 S at 2.09 Å. At a charge of +2, one S atom nearby moves 2.7 Å, into the empty site, and then has 3 S at 2.10 to 2.13 Å.", "These energies put the crystal 24 meV per atom above its competing phases of other formulas, which is within the functional's error, so it is taken as level with them, which narrows the chemical potentials' range or fixes them.", "These further numbers aren't settled. The distortion that traps the hole costs 0.41 eV, so that its light would peak at 0.55 eV. With a calculated band mass of 0.66 free-electron masses, a hydrogen-like model would bind the electron at a charge of +1 by roughly 0.012 eV.", "With the Fermi level at the valence-band top, the formation energy is 5.49 eV at a charge of −3. By these runs that charge is never stable.", "At a charge of +2 it has in effect become S on Ti's site beside a vacancy of S. No barrier to that change was calculated, so a plain vacancy may persist, with other levels. Only the nearest neighbours are listed, so longer bonds may be left out.", "The remaining notes are on the crystal's structure and ground state.", "At its size, the gap in r²SCAN+rVV10 is typically 20 to 40% too narrow, by our tests, and can be under half the real one."], "on_the_method": {"known_error": "This sort of defect wasn't checked systematically, but donors' levels deeper than 0.1 eV were 0.4 eV from measured ones on average, and anion vacancies' 0.6 eV; formation energies were 0.5 eV off for Schottky and Frenkel pairs, nearly all in halides, and a like calculation of neutral oxygen vacancies was 0.8 eV off."}}, "run_times": {"this_property": ["Our DFT code, r²SCAN single point, 2 runs (6 atoms): 5 s (64 k-points) and 10 s (288 k-points) on 4 vCPUs (AMD EPYC).", "Our DFT code, r²SCAN single point with band energies (6 atoms, 200 k-points, bands at 285 k-points): 7 s on 16 vCPUs (AMD EPYC).", "Our DFT code, r²SCAN single point with band energies, 2 runs (6 atoms): 10 s (200 k-points, bands at 61 k-points) and 10 s (135 k-points, bands at 4 k-points) on 4 vCPUs.", "Our DFT code, HSE06 single point with band energies (6 atoms, 135 k-points, bands at 5 k-points): 54 s on 16 vCPUs (AMD EPYC).", "Our DFT code, r²SCAN DFPT Γ-point phonons, permittivity and Born charges with their ground state (6 atoms, 288 k-points, 1,296-point k-mesh for the density and further k-points of its own for the field's response): 71 s on 16 vCPUs (AMD EPYC).", "Our DFT code, r²SCAN DFPT Γ-point phonons with their ground state (6 atoms, 1,296 k-points): 51 s on 16 vCPUs (Intel Xeon).", "pydefect, finite-size charge corrections, 38 runs: 2 to 7 s each on 4 vCPUs, summing to 1.9 min.", "Its runs, timed or not, include those on the perfect crystal, and any on an element, but not those behind its hull of competing phases."]}}